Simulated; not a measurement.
{"formula": "V2AlC", "space_group": "P6_3/mmc", "property": "dilute substitutional solute", "of": {"solute": "Bi"}, "method": {"name": "r²SCAN supercell, relaxed in a fixed cell and corrected for its strain", "program": "dft", "known_error": "In pure non-magnetic metals, plain r²SCAN missed 22 measured heats of solution by 0.13 eV on average and up to 0.5, 32 changes of volume by 0.6 Å³ and up to 3.8, with transition metals' the worst, and 18 bindings with a vacancy by 0.07 eV and up to 0.2, and all three heats at saturation were 0.3 to 0.7 eV too high; no compound was checked."}, "notes": ["One atom of Bi took the place of one of Al or V or C in a supercell of 96 atoms that repeats every 10.0 Å, and the atoms were relaxed in the fixed cell. Each of three unlike sites was calculated.", "No site between the atoms was calculated. Each relaxation kept its starting symmetry, so a lower form with less would have been missed. Zero-point motion and the entropy of vibrations are left out."], "caution": "Some of these results are doubtful; see the notes after them.", "structure": {"cell": {"a": 2.885, "c": 13.116}, "sites": [["V", "4f", "1/3", "2/3", 0.5856], ["Al", "2c", "1/3", "2/3", 0.25], ["C", "2a", 0, 0, 0]], "relaxed_in": "r²SCAN", "starting_structure": "a calculated one from the Materials Project"}, "values": {"replaces": "Al", "heat_of_solution_from_its_element_eV": 1.3, "chemical_potential_of_the_replaced_atom_for_that_heat_from_its_element_eV": -0.67, "heat_of_solution_at_saturation_eV": 1.3, "change_of_volume_Å3_per_solute_atom": 7.1}, "ground_state": {"method": "r²SCAN", "program": "dft", "energy_above_hull_meV_per_atom": 0, "magnetic_order": "none"}, "notes_on_the_results": {"notes": ["Its heat of solution on Al is 1.30 eV, counted from rhombohedral Bi (space group R-3m). That is for the growth of the host that favours the solute most, with a chemical potential, counted from the element at 0 K, of −0.67 eV for Al, in equilibrium with solid V₂C from the Materials Project. It would be 5.65 eV on V and 8.68 eV on C, in the growth that favours each. So those differences aren't site preferences. In a growth in which the host is poorest in Al, the Bi prefers the site of Al to that of V by 5.06 eV. In a growth in which the host is poorest in V, the Bi prefers the site of Al to that of V by 3.83 eV. In a growth in which the host is poorest in C, the Bi prefers the site of Al to that of V by 4.65 eV. None of the compounds of Bi that were calculated would form first in that growth, so the heat at saturation is the same. The higher that is, the less dissolves.", "Relaxing moves the nearest atoms: 6 V by 0.04 Å outwards on average; 6 Al by 0.12 Å outwards on average. By the cell's stress and the host's bulk modulus, each atom of Bi would swell the crystal by 7.1 Å³, or 60% of a mean atom's volume. For the fixed cell's strain, 0.02 eV has been taken off its energy there. For so large a misfit, larger cells changed the heats by up to 0.2 eV in our tests. No moment was put on the solute."]}, "run_times": {"this_property": ["Choice of a supercell: 2 s on 16 vCPUs (Intel Xeon).", "r²SCAN single point, 3 runs (8 atoms, 2,160 k-points): 7 to 13 s each on 4 vCPUs, summing to 32 s.", "r²SCAN single point, 6 runs (96 atoms): from 78 s (18 k-points, spin-polarised) to 3.4 min (180 k-points) on 16 vCPUs (AMD EPYC), summing to 13 min.", "r²SCAN relaxation in a fixed cell, 6 runs (96 atoms, 18 k-points): from 45 s (4 steps) to 1.8 min (5 steps) on 16 vCPUs (AMD EPYC), summing to 7.3 min.", "Together these used 5.3 vCPU-hours.", "Its runs, timed or not, include those on the perfect crystal, but not any shared ones behind its elements' energies and its competing phases."]}}